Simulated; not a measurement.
{"property": "XPS core-level shifts at a defect", "host": "zinc-blende ZnS", "formula": "ZnS", "space_group": "F-43m", "defect": "Na on a site of Zn", "symbol": "Na_Zn(-1)", "charge": -1, "series": ["Core-level shifts of the host's atoms around a guest on a site of Zn in zinc-blende ZnS"], "method": "Every value is calculated by DFT, and not measured, in the plane-wave PAW program VASP 6.6.1. The cell has 216 sites, on a lattice from r²SCAN in our DFT code, with one mean-value k-point, a cutoff of 320 eV, a finer grid for the density than usual and the PAW files Na_pv, S_GW and Zn. The start is the lowest state of this charge in an earlier search of many sites, shapes and spins, in r²SCAN and HSE06. Its relaxation is in the meta-GGA r²SCAN, as a closed shell. That state's bonds, charges and core levels are used to choose at most three atoms, within 5.5 Å of the defect. On that structure, r²SCAN, the screened hybrid HSE06 and the GGA PBEsol give each one's binding energy as the difference of two total energies (ΔSCF), without and with a whole core hole. Its electron leaves the cell, the valence electrons relax, and the atoms and the other core electrons are held. The hole has no spin, and there is no spin–orbit coupling. Such an energy holds a constant of the PAW file, so only its shift is given, from a reference in the same supercell. Our own code aligns each cell with the perfect one by its far atoms' core levels, and takes out the potential of a charged defect's images, as Kumagai and Oba's point charges (Phys. Rev. B 89, 195205) in the crystal's calculated static permittivity. Bader charges are from critic2, with the smooth valence density summed in the whole density's basins, so they can differ from all-electron ones. The warm-ups start from neutral atoms' density, which in a charged cell draws a harmless warning from VASP's mixer (BRMIX).", "definitions": "A positive shift is to a higher binding energy. It's that between two peaks of one sample, with one Fermi level, in the limit of few defects. A defect that moves the Fermi level also moves all the peaks together, which isn't counted. A charged defect's own potential is counted, with no screening by free carriers or by a nearby defect of the other sign. The initial-state part is from the Kohn–Sham core level in the ground state, and the screening part is the rest, which is negative where the electrons screen the hole better than at the reference. The final state is the one that an SCF with a closed shell reached, and there are no satellites, widths or intensities. Few atoms lie beside a dilute defect, so a shift doesn't show that its peak could be seen. A small v is a vacancy.", "lab_check": "This method missed its lab check, whose mark was a mean miss of 25%. On 36 shifts of a host's atom with one or two known bonds changed, r²SCAN's mean miss was 0.63 eV, or 56% of the measured shifts' mean size (59% in HSE06 and 52% in PBEsol). Of the 34 that were measured at 0.3 eV or more, it gave 33 the right sign and 1 almost no shift, but it gave the smaller shift of Si–H in silicon the wrong sign. All are lines of O, C, Si, Ge or As, so no metal's line was checked, and none was measured at a lone defect in a bulk crystal. They are of the same bond at a surface, at an interface or in a film, where its strain, screening and charge differ. Our shift was too large in 13 of the 14 where our defect was charged (mostly O–H), and too small in 15 of the 22 where it was neutral. On 6 shifts between two forms of a guest, mostly in heavily doped or implanted samples, r²SCAN's mean miss was 2.55 eV (89%), with every sign right. Most of that miss is from two shifts in SiO₂ between forms of opposite charge, which it made about 2.5 times too large.", "known_error": "In our tests in r²SCAN, a cell about twice as large moved 35 shifts at 16 charged defects by a mean 0.02 eV (1.5% of their mean size) and at most 0.08, and 12 shifts at 6 neutral ones by a mean 0.04 eV (6%) and at most 0.15, at a deep defect in silicon. A cutoff of 600 eV with harder PAW files for the light elements moved 20 shifts by a mean 0.01 eV (0.7%). Like atoms' core levels in the perfect cells differ by up to 0.04 eV, and mostly by under 0.01, so a shift of under 0.1 eV means little. Searching 61 defects again, with three times the random moves, found a lower state at 7 of their 183 stable charges (4%).", "notes": ["Na's own line isn't given, as this defect is the reference for Na's other forms in this crystal.", "In our tests on a few gas molecules, the frozen core of this PAW file for S made S 2p shifts about 6% larger than all-electron ΔSCF's in PySCF."], "lines": [{"line": "S 2p", "atom": "S2", "which": "the S whose bonds the defect changes most, or one of several such, which is on or near a site of its own, 2.6 Å from the nearest part of the defect", "neighbours_in_r²SCAN": "3 Zn at 2.28 Å and 1 Na at 2.55 Å", "Bader_charge_in_r²SCAN_e": -1.02, "against": "the line of S in the perfect crystal", "shift_eV": {"r²SCAN": -0.99, "HSE06": -1.01, "PBEsol": -0.96}, "agreement_between_methods": "The three methods agree on the sign. They span 0.05 eV, or 5% of their mean size.", "parts_in_r²SCAN_eV": {"initial_state": -1.13, "screening": 0.14}, "alignment_and_images_included_in_r²SCAN_eV": -0.28, "reference_sites_in_r²SCAN": [{"neighbours": "4 Zn at 2.33 Å", "Bader_charge_e": -0.94}]}, {"line": "Zn 2p", "atom": "Zn7", "which": "of the Zn at and around the defect, the one with the largest initial-state shift, which is on or near a site of its own, 3.8 Å from the nearest part of the defect", "neighbours_in_r²SCAN": "4 S at 2.28 to 2.35 Å", "Bader_charge_in_r²SCAN_e": 0.94, "against": "the line of Zn in the perfect crystal", "shift_eV": {"r²SCAN": -0.46, "HSE06": -0.46, "PBEsol": -0.43}, "agreement_between_methods": "The three methods agree on the sign. They span 0.03 eV, or 7% of their mean size.", "parts_in_r²SCAN_eV": {"initial_state": -0.45, "screening": -0.01}, "alignment_and_images_included_in_r²SCAN_eV": -0.28, "reference_sites_in_r²SCAN": [{"neighbours": "4 S at 2.33 Å", "Bader_charge_e": 0.94}]}], "structure_in_r²SCAN": {"shape": "One Na lies on a 4-fold site of Zn, with 4 S at 2.55 to 2.56 Å.", "largest_force_eV_per_Å": 0.02, "triplet_above_the_closed_shell_at_this_structure_and_k_point_eV": 3.15, "nearest_and_most_shifted_atoms": {"columns": "atom, x, y and z (Å from the defect's middle), Bader charge (e), and initial-state shift (eV; S 2p and Zn 2p) from its own site in the perfect crystal, or for one of the defect's own atoms from its reference", "rows": ["Na1 0.000 0.000 0.000 +0.82 –", "S2 -1.476 -1.475 1.474 -1.02 -1.13", "S3 1.475 1.477 1.473 -1.02 -1.13", "S4 1.475 -1.473 -1.477 -1.02 -1.13", "S5 -1.475 1.475 -1.475 -1.02 -1.13", "Zn6 -0.025 -2.715 2.714 +0.94 -0.45", "Zn7 -2.715 -0.025 2.715 +0.94 -0.45", "Zn8 2.716 0.028 2.715 +0.94 -0.45", "Zn9 2.717 -2.714 -0.028 +0.94 -0.45", "Zn10 -2.717 -2.715 0.023 +0.94 -0.45", "Zn11 0.026 2.718 2.714 +0.94 -0.45", "Zn12 0.026 -2.715 -2.718 +0.94 -0.45", "Zn13 2.716 2.718 0.023 +0.94 -0.45", "Zn14 2.714 -0.024 -2.720 +0.94 -0.45", "Zn15 -0.027 2.718 -2.717 +0.94 -0.45", "Zn16 -2.717 2.717 -0.027 +0.94 -0.45", "Zn17 -2.716 0.027 -2.719 +0.94 -0.45"]}, "primitive_cell_Å": ["2.6951 -2.6951 0.0000", "-2.6951 0.0000 -2.6951", "2.6951 2.6951 0.0000"], "supercell_matrix": [[-3, 0, 3], [-3, 0, -3], [-3, -6, -3]], "nearest_image_Å": 16.2}, "run_times": ["r²SCAN relaxation in VASP, with core levels and a triplet's single point (216 atoms): 1,326 s on 16 vCPUs (AMD EPYC).", "r²SCAN relaxation of the perfect cell in VASP, with core levels (216 atoms): 794 s on 16 vCPUs (Intel Xeon).", "r²SCAN single point in VASP, and its Bader charges in critic2, 2 runs (216 atoms): 1,096 to 1,267 s each on 16 vCPUs (AMD EPYC, Intel Xeon).", "r²SCAN single points without a core hole and with each, in VASP, from a semilocal warm-up, 3 runs (216 atoms): 1,336 to 2,238 s each on 16 vCPUs (AMD EPYC, Intel Xeon).", "HSE06 single point without a core hole, in VASP, from a semilocal warm-up, 2 runs (216 atoms): 3,442 to 4,159 s each on 16 vCPUs (AMD EPYC, Intel Xeon).", "HSE06 single point with a core hole, in VASP, from a semilocal warm-up, 4 runs (216 atoms): 3,569 to 4,248 s each on 16 vCPUs (AMD EPYC, Intel Xeon).", "PBEsol single points without a core hole and with each, in VASP, from a semilocal warm-up, 3 runs (216 atoms): 1,178 to 1,288 s each on 16 vCPUs (AMD EPYC, Intel Xeon).", "PBEsol single point without a core hole, in VASP, from a semilocal warm-up (216 atoms): 475 s on 16 vCPUs (AMD EPYC)."]}